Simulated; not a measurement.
{"formula": "PaRhIn5", "space_group": "P4/mmm", "property": "Bader charges", "method": {"name": "r²SCAN, with Bader's analysis of the density", "program": "our DFT code", "known_error": "In our tests on over 100 crystals, our DFT code's and VASP's mean charges of an element differed by 0.01 e in the median, and by about 0.3 e at most, in perchlorates, where our DFT code's match a calculation with all the electrons."}, "notes": ["Sites are numbered by element in the order of the structure's list, and are given only where an element's atoms differ by 0.05 e or more.", "A Bader charge is not an oxidation state: in a salt it's usually smaller, and in an alloy it also counts how the atoms share the space.", "Our own script averages the atoms' charges, and gives any maximum of the density on a bond between two like atoms of a non-metal or metalloid to those atoms.", "Electrons between the atoms, as in an electride, count as an atom's unless the density has a maximum there.", "The values leave out spin–orbit coupling.", "The remaining notes are on the crystal's structure and ground state.", "Few compounds of Pa have been made, so a missing competing phase is likelier than usual.", "A partly filled 5f shell has several states in r²SCAN, and a calculation can end in one that is up to 0.1 eV per atom above the lowest, with another gap and another ranking of the magnetic orders. In our tests, r²SCAN's volumes for metals with moments on uranium, plutonium or americium ran from 6% too small to 15% too large.", "The ground state's moments on protactinium are the spins alone, without the orbital moments that spin–orbit coupling brings. The real moments on protactinium, and their order, may be quite different, and in many such metals they vanish.", "DFT can miss strong correlation in the 5f bands of protactinium, so the real states at the Fermi level may be quite different.", "r²SCAN can give a metal moments that are too large, or that the real one lacks, and can choose the wrong order."], "structure": {"cell": {"a": 4.661, "c": 7.434}, "sites": [["Pa", "1a", 0, 0, 0], ["Rh", "1b", 0, 0, 0.5], ["In", "1c", 0.5, 0.5, 0], ["In", "4i", 0, 0.5, 0.3022]], "relaxed_in": "r²SCAN", "starting_structure": "a calculated one from the Open Quantum Materials Database"}, "values": {"mean_charges_e": {"Pa": 1.3, "Rh": -0.98, "In": -0.06}, "charges_of_unlike_sites_e": {"In1": -0.43, "In2": 0.03}, "mean_basin_volumes_Å3": {"Pa": 23.7, "Rh": 21.4, "In": 23.3}}, "ground_state": {"method": "r²SCAN", "program": "our DFT code", "energy_above_hull_meV_per_atom": 0, "magnetic_order": "antiferromagnetic"}, "run_times": {"this_property": ["Our DFT code, r²SCAN single point with Bader charges (14 atoms, 288 k-points, spin-polarised): 38 s on 16 vCPUs (Intel Xeon)."]}}